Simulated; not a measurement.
{"formula": "TiIr5Ga4", "space_group": "P4/mmm", "property": "orbital make-up of the electronic states", "method": {"name": "r²SCAN, with Löwdin's projections of the states", "program": "our DFT code", "known_error": "In our tests on 61 crystals, our DFT code and VASP agreed within 0.05 eV on a centre and 1 point on a share nine times in ten, but another choice of orbitals often changes a share by 10 to 60% of itself, and typically moves a centre by 0.1 eV, or by 0.3 for an early metal's d and 0.7 for a metal's p."}, "notes": ["Our DFT code projects the states on free atoms' orbitals, made orthogonal by Löwdin's method, and our own script averages over energy, so counts and shares are approximate.", "A shell's centre is the mean energy of the middle 80% of its filled states, over all its element's atoms, and its marks are the means around their 10% and 90% points. Its count includes its share of the bonds, so a formally empty shell has one too.", "Energies are from the Fermi level, and states are counted down to −12 eV, or −17 for Ti 3d, Ga 4s and Ga 4p. A shell may have gaps between its marks, so its centre is a mean and needn't be a level. Weight in a distant band can pull a mark far out, and the centre too.", "Densities of states are of both spins, and are converged to about 5%, except beside narrow peaks and in dips. Those at the Fermi level are averaged over about 0.1 eV, so beside a steep edge they take in its tail.", "The rest of the states lies in shells that aren't named, such as most elements' outer s, or in no orbital, as between the atoms. Most metals' empty p shells aren't projected on, so their neighbours' counts and shares take in part of that weight.", "These states are calculated without spin–orbit coupling, which would split Ir 5d."], "caution": "The crystal's structure or ground state is in some doubt; see the notes after the results.", "structure": {"cell": {"a": 3.089, "c": 14.797}, "sites": [["Ti", "1a", 0, 0, 0], ["Ir", "1d", 0.5, 0.5, 0.5], ["Ir", "2h", 0.5, 0.5, 0.1002], ["Ir", "2h", 0.5, 0.5, 0.3002], ["Ga", "2g", 0, 0, 0.202], ["Ga", "2g", 0, 0, 0.4002]], "relaxed_in": "r²SCAN", "starting_structure": "a calculated one from the Alexandria database"}, "values": {"filled_shells": {"Ti 3d": {"electrons_per_atom": 2.8, "centre_eV": -3.71, "lower_mark_eV": -6.0, "upper_mark_eV": -0.9}, "Ir 5d": {"electrons_per_atom": 8.1, "centre_eV": -3.74, "lower_mark_eV": -6.3, "upper_mark_eV": -1.7}, "Ga 4s": {"electrons_per_atom": 1.0, "centre_eV": -8.65, "lower_mark_eV": -11.3, "upper_mark_eV": -4.3}, "Ga 4p": {"electrons_per_atom": 2.2, "centre_eV": -5.52, "lower_mark_eV": -9.7, "upper_mark_eV": -2.2}}, "states_at_the_fermi_level_per_eV_per_atom": 0.44, "mean_states_per_eV_per_atom_in_ranges_from_the_fermi_level": {"−1.5 to 0 eV": 0.24, "−0.3 to 0 eV": 0.41, "0 to 0.3 eV": 0.55, "0 to 1.5 eV": 0.72}, "shares_at_the_fermi_level_percent": {"Ir 5d": 62, "Ti 3d": 16, "Ga 4p": 10, "Ga 4s": 6, "the rest": 6}, "states_at_the_fermi_level_per_eV_per_atom_of_its_element": {"Ti 3d": 0.72, "Ir 5d": 0.55, "Ga 4s": 0.061, "Ga 4p": 0.11}}, "ground_state": {"method": "r²SCAN", "program": "our DFT code", "energy_above_hull_meV_per_atom": 94, "magnetic_order": "antiferromagnetic", "kind_of_order_is_decided_in_this_method": false}, "notes_on_the_results": {"notes": ["Within 1.5 eV of the Fermi level the density of states, per eV and atom and averaged over about 0.1 eV, is highest (0.94) at +0.75 eV. Within 1.5 eV of the Fermi level it is lowest (0.17) at −0.55 eV.", "The remaining notes are on the crystal's structure and ground state.", "The magnetic order is undecided, since the lowest states are too close to rank with confidence. DFT often gives a metal weak moments that the real one lacks, so this one's may not be real.", "Spin–orbit coupling takes the ground state's largest spin moment from 0.18 to 0.09 μB."]}, "run_times": {"this_property": ["Our DFT code, r²SCAN single point with density of states (20 atoms, 432 k-points, 1,323-point k-mesh for the density of states, spin-polarised): 2.1 min on 16 vCPUs (Intel Xeon)."]}}